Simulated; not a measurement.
{"film": "amorphous In–Zn oxide (In:Zn = 1:2)", "defect": "a doubly ionised oxygen vacancy", "series": "Oxygen vacancies in whole cells of amorphous In–Ga–Zn oxides, from film to film", "method": "Plane-wave PAW DFT in our DFT code, at the one k-point (¼, ¼, ¼) and at the film's own fixed lattice. r²SCAN found the structures, with the middle of a smooth cutoff at 330 eV in the searches and then at 540 eV. HSE06, DD-PBE0 and HISS are single points at those structures, at 510 eV. DD-PBE0 has 1/ε∞ = 0.249 of exact exchange, by the film's calculated ε∞, and HISS is a double range-separated hybrid. An even number of electrons was relaxed without spin, and then tested for a lower magnetic state in r²SCAN, but not in the hybrids. \"HSE06, relaxed\" has each structure converged again in HSE06. The search alone was at the k-point (½, ½, ½). A site is named by the metals about its O in the perfect film. A vacancy's site is the O's place that is left over when all O are matched to those by the least movement. The vacancy was relaxed at every O, and again with each near O halfway into it. Further starts came from a learned potential, which relaxed nine hard shakes at every O, and annealed the 16 lowest sites for 16 ps at up to 900 K. The neutral vacancy was relaxed at every O and about the lowest ionised forms, with metals drawn together, but had no anneal of its own, which may raise the level. A neutral form counts only if it keeps its electrons, though one that gives them to the conduction band may lie lower. A minimum or a hop wasn't kept if its atoms that move over 0.5 Å (16 or more, for a neutral form) form a chain across the cell, and so join their own images. A glass can relax for good when it's disturbed. So at low or limiting minima the defect was undone and the film relaxed, and any gain of over 0.05 eV was added back there, and at each minimum that is nearer to that film than to the first. That test can miss a gain, so a low site may still owe some of its depth to one. It can also find a gain that a form hadn't taken, which puts that form too high. A vacancy's O was put back in its own place and in other holes, 24 of them for the lowest sites. A minimum's chain across the cell was counted from the first film. But once the search had ended, up to two refused minima of charge +2 were tested further, if they lay over 0.05 eV under the lowest and had no chain as counted from a film that had relaxed for good. Each was kept if it stayed that low after more tests for a gain, and also after allowing for its change against plain vacancies in a cell four times as large. A gain that those tests found was also added back at any kept minimum that is nearer to its film than to every earlier one. The table's energies are r²SCAN single points at 540 eV on the search's structures. An O's lowest minimum may also be one that the search for hops came upon, and the low sites were searched hardest. The cell's lowest were relaxed again at 540 eV. A linear fit of ours, of the hybrids' energies to interatomic distances, then picked any further minima of charge +2 that a hybrid might put under the lowest, and up to three of those were converged too. One was passed over if it lay in another relaxed film, or if its own or a neighbour's undoing showed a gain in r²SCAN, or by that fit one of over half its depth in a hybrid. No value is the fit's. A formation energy has the Fermi level at the same method's conduction edge, with the atoms at rest, counts O from ½O₂ and H from ½H₂, and has Kumagai and Oba's correction for a charge's images, as the mean over the cell's converged structures at that charge. The level is the Fermi level at which the lowest forms that were found at the two charges tie, wherever they lie in the cell. It's counted from that edge, so one in the gap is negative. Lengths, charges and harmonic wavenumbers are r²SCAN's. In, Ga and Zn count as bonded to O within 2.65, 2.35 and 2.5 Å, and to H within 2.45, 2.2 and 2.25. A bond to O is broken or made if it passes that by 0.15 Å on both sides.", "film's_making": "The film is modelled by 7 cubic, periodic and stoichiometric cells of 156 atoms, with no surface and no hydrogen of their own. A learned potential cooled each from a melt, at 10 K/ps from 1,900 to 700 K, at no pressure. 1 more of this film's cells was dropped for beginning to crystallise. r²SCAN relaxed the cells to zero pressure, though a cube keeps a shear stress of about 1 GPa, and aged them: it put a vacancy (neutral, and +2) or a proton at each O, or a hydride beside each metal atom, relaxed, undid that and relaxed again, and kept any form that was over 0.04 eV lower with no O–O or metal–metal bond. A wider search can still find lower ones. A sputtered or ALD film isn't made so, and its structure may differ.", "known_errors": "In six cells of different compositions, r²SCAN's search for the ionised vacancy went on with more starts at every O, about 65% more hops and a longer anneal at 1,000 K, which lowered the lowest site in two, by 0.05 and 0.15 eV (2 and 10% of the long-range barrier). None of those cells was of lowered density. A minimum that is nearer to several relaxed films than to the first takes the greatest of their gains, which may be too much. At the search's own sites every method takes r²SCAN's gain, which the lowest has in about a third of the cells. Some of a site's depth in a hybrid may be a gain of the film's that r²SCAN lacks. The remaining tests were of defects at single sites in such films. Forms in five compositions were relaxed again in cells eight times as large, in r²SCAN at the lower cutoff and with no new search. Some bare vacancies then gave their electrons to the band, and fell by 0.4 to 1.5 eV (30% of r²SCAN's gap or more), so the small cell can hold forms that a film wouldn't. They were all three neutral ones whose filled level lay within 0.3 eV of the conduction edge, three of 13 from there to 0.7, and seven of nine at +1 within 0.6, but none of 13 deeper forms. With electrons kept at the defect, 39 levels moved by 0.05 eV (root mean square; 4% of that gap), and 81 formation energies by 0.06, but 20 others, in which more than five atoms move over 0.5 Å, by 0.18 (15%). At the same structures, 16 r²SCAN levels differed in VASP by 0.04 eV, and 40 formation energies by 0.07 (root mean squares; 3 and 5% of the gap). From each method's conduction edge, 29 levels lay on average 0.57 eV higher in r²SCAN than in the RPA with G₀W₀'s edge, and 0.40 higher in HSE06 (19 and 14% of G₀W₀'s gap). DD-PBE0's and HISS's differed from the RPA's by 2 and 5% of it (root mean squares), though their gaps are 17% wider.", "lab_check": "We found no measured thermodynamic level or formation energy of this defect in an amorphous film, so those and their trends with composition are unchecked. In crystalline ZnO, each method makes the vacancy deep, with no stable +1 charge, as is observed. Its filled level's depth there was 32% (1.0 eV) less than its absorption peak's energy in HSE06, which misses our bar of 0.8 eV, and 9 to 11% less in DD-PBE0 and HISS. With no bar set, 53 neutral vacancies' filled levels in amorphous InGaZnO₄ were compared with the mean optical depths of states in two sorts of transistor, which were put down to vacancies only by comparison with DFT. On average HSE06's were 17 and 31% too shallow, DD-PBE0's 36 and 13% too deep, and HISS's within 15%. HSE06's gap of amorphous InGaZnO₄ is 21% under measured ones, and DD-PBE0's and HISS's are 8 to 9% over.", "cell": {"name": "cell 6", "atoms": "In24 Zn48 O84", "side_Å": 12.61, "film's_density_g/cm³": 6.17, "defects_per_cm³": "5e+20"}, "table_in_r²SCAN": {"columns": "the O that was taken out and its metals; after a plain relaxation, the O whose place is vacant, the furthest move of an atom in Å and the energy; and the energy of the lowest minimum that was found with the first O's place vacant. Energies are in eV, over the table's lowest.", "rows": ["72 InZn3 72 1.1 1.52 0.40", "73 In4 73 1.0 0.92 0.92", "74 InZn3 74 1.0 0.94 0.94", "75 InZn3 75 1.0 1.47 1.47", "76 Zn4 76 0.6 0.81 0.09", "77 Zn4 77 0.6 1.57 1.51", "78 Zn4 78 0.9 1.81 1.65", "79 In3Zn 79 0.9 0.34 0.13", "80 Zn4 80 1.0 1.00 0.55", "81 InZn3 81 0.7 1.63 1.31", "82 In2Zn2 110 2.4 0.35 1.21", "83 In2Zn2 83 0.6 1.27 1.21", "84 In2Zn2 84 0.7 0.89 0.74", "85 In2Zn2 85 0.7 0.89 0.65", "86 InZn2 86 0.7 1.81 1.81", "87 In2Zn2 87 0.6 0.98 0.38", "88 In2Zn2 88 0.6 1.47 1.43", "89 Zn4 76 2.0 0.54 0.76", "90 InZn3 90 0.6 0.74 0.74", "91 In2Zn2 91 1.0 2.29 1.86", "92 InZn3 92 0.4 1.32 1.15", "93 In3 93 0.4 0.83 0.82", "94 InZn4 94 0.6 1.04 1.04", "95 In2Zn2 95 0.7 1.05 0.81", "96 InZn2 150 2.2 0.85 1.28", "97 In2Zn2 97 1.1 0.92 0.81", "98 In2Zn2 98 0.7 1.63 1.53", "99 InZn3 99 1.0 1.00 0.81", "100 InZn3 100 1.1 1.12 0.98", "101 In2Zn 101 0.7 1.29 1.20", "102 InZn3 102 0.5 1.85 1.67", "103 InZn3 103 0.8 0.92 0.87", "104 InZn3 104 0.9 1.11 1.05", "105 InZn3 87 1.9 0.59 none", "106 In2Zn2 106 0.6 2.18 2.18", "107 InZn3 107 0.6 1.98 1.98", "108 In2Zn2 108 0.9 1.13 0.88", "109 InZn3 109 0.6 1.06 0.74", "110 In3Zn 110 0.5 0.35 0.00", "111 In3 111 0.9 1.18 1.18", "112 In2Zn2 112 0.7 1.62 1.62", "113 In2Zn2 113 0.6 2.29 2.29", "114 InZn3 114 1.0 1.32 0.97", "115 Zn4 115 1.1 1.54 1.17", "116 In2Zn2 116 1.3 0.68 0.68", "117 In2Zn2 117 0.9 1.41 1.41", "118 InZn3 118 0.7 1.54 1.53", "119 In2Zn2 119 1.0 1.64 1.64", "120 InZn3 120 0.5 2.02 1.11", "121 In2Zn2 121 0.6 2.08 2.08", "122 InZn3 122 0.7 1.63 1.51", "123 InZn3 123 0.7 1.98 1.86", "124 In2Zn2 139 2.5 0.75 none", "125 In2Zn 125 0.6 2.01 1.36", "126 In2Zn2 126 0.4 2.11 1.99", "127 In2Zn2 127 0.8 1.76 1.76", "128 In2Zn2 110 2.7 0.35 none", "129 InZn3 129 0.6 0.92 0.61", "130 Zn3 130 1.0 1.14 1.14", "131 InZn3 131 0.7 1.73 1.73", "132 In3Zn 129 2.4 0.72 none", "133 In2Zn2 133 1.1 0.71 0.62", "134 In4 134 0.9 1.50 1.50", "135 InZn2 135 0.5 2.43 1.51", "136 InZn3 136 1.0 0.96 0.71", "137 In2Zn2 137 0.8 1.01 0.10", "138 InZn3 138 0.8 1.40 1.33", "139 In2Zn2 139 0.9 0.75 0.47", "140 In2Zn2 140 1.3 1.26 1.03", "141 InZn3 141 1.4 0.94 0.94", "142 InZn3 142 1.0 1.86 1.86", "143 In3Zn 143 0.8 1.37 1.17", "144 InZn3 87 1.7 1.04 none", "145 In2Zn2 145 0.9 2.39 1.52", "146 In2Zn2 146 0.8 0.60 0.37", "147 Zn4 147 1.1 1.14 0.70", "148 InZn3 148 1.0 2.17 2.00", "149 Zn3 149 2.1 1.17 1.08", "150 In2Zn2 150 1.2 0.85 0.58", "151 In2Zn 151 0.6 0.70 0.70", "152 InZn3 152 0.6 1.75 1.75", "153 In2Zn2 153 0.7 1.21 1.14", "154 In3Zn 154 0.8 1.52 1.26", "155 In2Zn2 155 0.6 1.21 1.13"], "after_a_plain_relaxation": {"mean_eV": 1.28, "standard_deviation_eV": 0.52, "mean_by_metals_eV": {"In3Zn": "0.86 at 5 sites", "Zn4": "1.20 at 7 sites", "In2Zn2": "1.28 at 31 sites", "In2Zn": "1.34 at 3 sites", "InZn3": "1.37 at 28 sites", "InZn2": "1.70 at 3 sites"}}}, "cell's_gap_eV": {"r²SCAN": 1.11, "HSE06": 2.24, "DD-PBE0": 2.92, "HISS": 3.13, "HSE06, relaxed": 2.27}, "lowest_at_charge_+2": [{"site": "O 110 (In3Zn)", "its_metals_in_the_perfect_film_(and_how_many_O_each_has)": "In at 2.12 Å (6 O), In at 2.18 Å (6 O), Zn at 2.20 Å (5 O), In at 2.28 Å (5 O)", "film's_change": {"furthest_move": "O by 1.34 Å", "move_over_0.5_Å": "3 O and 3 Zn", "bonds_broken": "3 Zn–O", "bonds_made": "1 In–O and 3 Zn–O"}, "formation_energy_eV": {"r²SCAN": 1.87, "HSE06": 2.03, "DD-PBE0": 2.64, "HISS": 2.91, "HSE06, relaxed": 2.08}}, {"site": "O 110 (In3Zn)", "its_metals_in_the_perfect_film_(and_how_many_O_each_has)": "In at 2.12 Å (6 O), In at 2.18 Å (6 O), Zn at 2.20 Å (5 O), In at 2.28 Å (5 O)", "film's_change": {"furthest_move": "O by 1.29 Å", "move_over_0.5_Å": "3 O and 2 Zn", "bonds_broken": "2 Zn–O", "bonds_made": "1 In–O and 2 Zn–O"}, "formation_energy_eV": {"r²SCAN": 1.91, "HSE06": 2.09, "DD-PBE0": 2.71, "HISS": 3.03, "HSE06, relaxed": 2.15}}, {"site": "O 79 (In3Zn)", "its_metals_in_the_perfect_film_(and_how_many_O_each_has)": "Zn at 1.97 Å (4 O), In at 2.09 Å (5 O), In at 2.17 Å (6 O), In at 2.28 Å (5 O)", "film's_change": {"furthest_move": "O by 2.19 Å", "move_over_0.5_Å": "7 O, 5 Zn and 3 In", "bonds_broken": "3 In–O and 5 Zn–O", "bonds_made": "6 In–O and 5 Zn–O"}, "atoms_within_3.5_Å_xyz": "Zn 1.49 1.21 -0.49; O 0.06 0.51 -2.05; In -1.85 0.05 -1.30; O -1.10 -1.99 -1.13; O 2.32 -0.50 -0.95; In 0.82 -1.65 -2.01; O -2.82 -0.11 0.57; O -0.88 -1.60 2.35; In -1.68 0.34 2.52; O -1.66 2.17 1.43; O 2.44 1.25 1.42; O 0.98 3.00 -0.36; Zn 3.01 -0.63 0.92; O 1.12 -2.98 0.62; In -0.96 -3.10 0.81", "formation_energy_eV": {"r²SCAN": 2.01}, "notes": ["Here or in a minimum beside it the film itself has relaxed for good, for which 0.13 eV, from the search, was added to every method's energy."]}], "lowest_at_charge_0,_from_204_starts": [{"site": "O 78 (Zn4)", "trapped_electrons": {"of_the_highest_filled_level": "Zn with 3 O has 14% (and gains 0.47 e), Zn with 3 O has 12% (and gains 0.38 e), Zn with 3 O has 11% (and gains 0.33 e)", "closest_of_those_metals": "Zn–Zn at 2.45 Å, against 2.93 in the perfect film"}, "film's_change": {"furthest_move": "Zn by 0.60 Å", "move_over_0.5_Å": "1 Zn"}, "atoms_within_3.5_Å_xyz": "Zn 0.61 -1.19 -0.49; Zn -1.20 -0.15 1.02; Zn 0.96 0.99 0.93; Zn -0.26 1.26 -1.98; O 0.22 -0.56 -2.35; O 0.83 2.29 -0.69; O -3.02 -0.50 0.21; O -0.04 -3.08 -0.25; O 2.56 -1.83 -0.25; O 2.90 1.22 0.86; O -1.99 1.44 2.16; O 1.32 -1.78 2.48; O -1.75 -1.18 2.67; O 0.72 2.28 2.43", "formation_energy_eV": {"r²SCAN": 2.97, "HSE06": 2.83, "DD-PBE0": 2.83, "HISS": 3.22, "HSE06, relaxed": 2.82}}, {"site": "O 101 (In2Zn)", "trapped_electrons": {"of_the_highest_filled_level": "In with 4 O has 17% (and gains 0.66 e), In with 4 O has 9% (and gains 0.33 e), Zn with 3 O has 9% (and gains 0.21 e)", "closest_of_those_metals": "In–Zn at 2.79 Å, against 2.91 in the perfect film"}, "film's_change": {"furthest_move": "In by 0.35 Å"}, "formation_energy_eV": {"r²SCAN": 2.95, "HSE06": 2.69, "DD-PBE0": 2.71, "HISS": 3.06, "HSE06, relaxed": 2.7}}], "level_(+2/0)_from_the_conduction_edge_eV": {"r²SCAN": 0.54, "HSE06": 0.33, "DD-PBE0": 0.03, "HISS": 0.08, "HSE06, relaxed": 0.31}, "methods_agree_on_its_sign": true, "notes": ["The defect was undone at 30 minima of charge +2, and gains of up to 0.13 eV were added back at 18 of all 464."], "run_times": ["rough r²SCAN relaxations of a search, in our DFT code, 107 runs (155 to 156 atoms): 70 to 1,864 s each on 4 vCPUs (AMD EPYC, Intel Xeon).", "relaxations with a learned potential, and not DFT, 2 runs (155 atoms): 57 to 79 s each on one shared H100.", "anneals by molecular dynamics, and relaxations with a learned potential, and not DFT, 2 runs (155 atoms): 288 to 336 s each on one shared H100.", "r²SCAN single points at the search's sites, with the search for lower states, in our DFT code, 6 runs (155 atoms): 55 to 92 s each on one H100.", "r²SCAN relaxation and single point, in our DFT code, 9 runs (155 atoms): 135 to 686 s each on 8 vCPUs (AMD EPYC, Intel Xeon).", "single points in HSE06, DD-PBE0, HISS, with the search for lower states, in our DFT code, 20 runs (155 atoms): 35 to 89 s each on one H100.", "HSE06 relaxation and single point, in our DFT code, 9 runs (155 atoms): 21 to 37 s each on one H100.", "r²SCAN relaxation and single point, in our DFT code (156 atoms): 10 s on one H200.", "single points in HSE06, DD-PBE0, HISS, with the search for lower states, in our DFT code (156 atoms): 33 s on one H200.", "HSE06 relaxation and single point, in our DFT code (156 atoms): 28 s on one H200.", "single points in r²SCAN, HSE06, DD-PBE0, HISS, with the search for lower states, in our DFT code (156 atoms): 98 s on one H200.", "single points in HSE06, with the search for lower states, in our DFT code (156 atoms): 31 s on one H200.", "the whole cell's rough r²SCAN force constants, by finite differences, in our DFT code, 16 runs (155 atoms): 110 to 190 s each on one H100.", "the whole cell's rough r²SCAN force constants, by finite differences, in our DFT code, 2 runs (155 atoms): 5,777 to 8,259 s each on 4 vCPUs (AMD EPYC).", "r²SCAN saddle search and single point, in our DFT code, 11 runs (155 atoms): 175 to 801 s each on 8 vCPUs (AMD EPYC, Intel Xeon).", "HSE06 saddle search and single point, in our DFT code, 11 runs (155 atoms): 26 to 63 s each on one H100.", "the molecule O₂ in each method, in our DFT code (2 atoms): 65 s on one H200."]}